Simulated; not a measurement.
{"material": "amorphous SiO₂/largely crystalline HfO₂ with an oxide layer of 75% Sr and 25% In", "family": "dipole layers between amorphous silica and largely crystalline hafnia", "design": {"dopant": "Sr", "codopant": "In", "share": 25}, "added_cations_1e14_per_cm2": {"In": 1.81, "Sr": 5.44}, "method": "Learned potentials made this structure. NEP89 quenched the two films, and PET-MAD relaxed them, and then, with every mass set to 25 u, melted the middle of the stack at 5000 K, held it at 3200 K for 4.5 ps, cooled it to 1400 K in 9 ps and then to 100 K, and relaxed it. r²SCAN at 500 eV (PAW, Γ point, dipole correction) then relaxed it for up to 12 steps, towards 0.12 eV/Å. Atoms tagged 0 stayed where the potentials put them, and those tagged 2 moved as one body. The undoped stacks' and crystalline oxides' values were calculated beforehand in the DFT code, with the same PAW files. A threshold shift is the vacuum step of a blank, which is the same stack with a layer of HfO₂, less this stack's.", "check_against_measurements": "This method missed its check: for six elements, differences between mean shifts were 0.32 V off, where 0.25 was allowed and predicting no change gives 0.44. That supports a large change's direction, and not its size. The other quantities are unchecked. No measured shift was compared for In. Measured with Sr alone, in other stacks: the most negative of five caps of unknown dose (Kirsch et al., Applied Physics Letters, 2008), whose shifts were 0.25 to 0.6 V in size (Sivasubramani et al., VLSI Symposium 2007).", "limits": "There is no silicon channel, gate metal or fixed charge, and the layer was put at the interface by hand. The potentials have no explicit long-range electrostatics. PET-MAD's energies favour large dipoles more than r²SCAN's do, so it probably exaggerates differences between layers. The slab's free faces can set its gap. The melt's height is fixed by an assumed volume for each oxide, which the added thickness mostly repeats.", "note": "This is one small glass. Its step scatters from glass to glass by 0.6 to 1.2 V, depending on the layer, so only the mean of many is a prediction. A state's shares are as the DFT code divides it among the atoms, and another division would give other shares.", "zero_of_the_shifts": "The blank only adds HfO₂ to HfO₂, which should shift nothing, yet its vacuum step lies 0.26 ± 0.05 V from that of the stack with no layer, for an unknown cause. So the zero of these shifts is unsure by about that much, and those from the blank were mostly more negative than the measured ones.", "threshold_shift_of_all_cells_V": {"mean": -1.067, "standard_error": 0.08, "cells": 127, "mean_from_the_stack_with_no_layer": -0.805}, "r2SCAN": {"vacuum_step_hafnia_less_silica_eV": -0.175, "slab_gap_eV": 2.981, "highest_filled_state_shares": {"O": 0.93, "Si": 0.0, "Hf": 0.01, "Sr": 0.07, "In": 0.0}, "lowest_empty_state_shares": {"O": 0.62, "Si": 0.1, "Hf": 0.04, "Sr": 0.05, "In": 0.19}, "threshold_shift_V": -0.996, "largest_force_left_eV_per_angstrom": 0.109, "dopants": {"In": {"effective_coordination_number": 3.76, "oxygen_bond_angstrom": 2.034, "share_of_its_oxygens_on_Si": 0.38, "share_of_its_oxygens_on_Hf": 0.62}, "Sr": {"effective_coordination_number": 4.46, "oxygen_bond_angstrom": 2.472, "share_of_its_oxygens_on_Si": 0.14, "share_of_its_oxygens_on_Hf": 0.77}}, "Si_O_Si_bridges": 46, "oxygens_on_one_Si": 4, "O_O_bonds": 0}, "structure_from_the_learned_potentials": {"cell_angstrom": [10.5, 10.5, 29.0], "elements": "O O O O O Si Si O O O O O O O Si O O Si O O O Si Si Si Si O O Si O O O Si O Si O O O O O O O Si O O O Si O Si O O Si Si O O Si O Si O O Si Si O O O Si O Si O O Si O Si Hf Hf Hf Hf Hf O O O O Hf O O Hf O Hf Hf Hf O O O O Hf O Hf O O O O O O O O O O O O O O O Hf Hf O Hf O Hf O O O Hf O Hf O O O O Hf O Hf O Hf Hf Hf O O O O O O O O O Hf Sr Sr O O O O Sr O O O O Sr In In Sr Sr O", "tags": "11101111001111100001111010001011000001101101100001000001001011000110000121212121212221212211122211122221221121121221221211112211111121221221221111111111111111111", "positions_angstrom": [[4.552, 0.013, 11.842], [2.314, 8.206, 10.718], [1.976, 4.754, 10.125], [6.349, 4.383, 5.751], [7.005, 8.985, 9.293], [1.419, 8.097, 12.074], [1.34, 5.008, 11.604], [4.835, 7.155, 11.497], [3.03, 7.819, 6.104], [0.044, 4.913, 8.482], [10.364, 0.271, 9.95], [7.904, 3.097, 12.14], [8.37, 10.047, 11.517], [6.582, 5.184, 11.581], [3.532, 0.982, 11.064], [4.617, 9.996, 6.272], [5.6, 1.878, 5.758], [1.66, 4.864, 8.538], [2.139, 3.711, 7.506], [2.384, 8.302, 13.388], [7.448, 7.612, 11.5], [6.45, 3.589, 11.554], [2.484, 9.155, 9.401], [7.954, 4.515, 6.016], [6.228, 6.619, 10.968], [3.749, 8.804, 8.453], [10.024, 2.492, 7.437], [2.183, 3.877, 5.885], [6.396, 2.982, 10.047], [4.959, 3.397, 7.831], [2.871, 6.627, 16.142], [9.402, 2.978, 11.493], [3.728, 3.622, 5.455], [8.817, 10.15, 6.152], [9.662, 0.844, 5.42], [1.021, 2.878, 5.29], [1.15, 9.013, 8.45], [5.104, 3.285, 12.456], [6.365, 6.505, 9.34], [2.187, 6.271, 7.943], [10.494, 4.125, 11.916], [3.503, 3.236, 12.965], [5.723, 0.973, 8.23], [9.453, 8.386, 9.832], [2.547, 0.115, 10.099], [6.803, 7.678, 8.303], [1.872, 5.429, 5.476], [10.202, 9.527, 8.934], [5.679, 7.827, 7.134], [2.829, 1.947, 12.204], [5.149, 3.364, 6.203], [10.038, 2.383, 5.809], [9.385, 9.998, 7.653], [8.171, 4.303, 7.631], [5.798, 0.552, 6.648], [4.083, 2.054, 9.982], [9.48, 3.697, 8.379], [8.848, 3.365, 5.27], [9.993, 1.558, 12.092], [4.233, 8.568, 6.938], [8.029, 8.776, 10.55], [9.253, 3.089, 9.873], [7.244, 10.468, 6.268], [8.555, 5.945, 5.499], [9.135, 7.288, 6.218], [2.54, 4.557, 12.62], [5.317, 2.346, 9.011], [8.223, 7.359, 7.577], [0.26, 7.228, 6.396], [1.817, 6.752, 6.432], [8.934, 8.699, 5.417], [9.936, 0.059, 11.495], [0.986, 1.357, 23.294], [2.726, 6.466, 18.273], [3.581, 3.107, 22.209], [0.027, 8.359, 19.49], [8.829, 6.607, 22.186], [3.924, 2.927, 20.077], [2.465, 4.856, 21.914], [6.482, 6.57, 19.552], [7.71, 4.858, 21.902], [2.639, 3.131, 18.501], [4.952, 3.111, 23.683], [7.394, 10.101, 23.719], [6.246, 1.356, 23.306], [9.056, 10.18, 20.038], [3.582, 6.609, 22.207], [7.903, 6.889, 18.202], [8.827, 10.107, 22.185], [2.138, 3.105, 23.73], [1.094, 10.121, 19.598], [1.095, 6.61, 19.568], [3.769, 6.745, 20.054], [6.246, 4.857, 23.303], [10.196, 3.107, 23.661], [0.991, 4.854, 23.296], [3.415, 9.759, 16.198], [6.701, 1.72, 18.674], [10.214, 2.98, 15.556], [4.991, 1.363, 21.724], [4.992, 8.357, 21.722], [7.395, 6.607, 23.717], [2.137, 6.607, 23.723], [3.762, 10.034, 19.933], [7.711, 8.356, 21.898], [10.238, 1.36, 21.704], [6.3, 10.084, 20.034], [6.846, 6.98, 16.381], [10.239, 8.361, 21.706], [8.956, 5.17, 17.999], [3.864, 4.732, 17.992], [6.248, 8.354, 23.301], [5.488, 8.688, 16.403], [7.394, 3.108, 23.719], [0.99, 8.358, 23.294], [4.175, 8.179, 18.002], [3.58, 10.11, 22.206], [4.95, 10.11, 23.678], [5.375, 8.342, 14.465], [2.136, 10.108, 23.727], [2.675, 10.102, 18.165], [9.137, 6.715, 20.036], [5.081, 1.159, 19.68], [6.663, 8.632, 18.205], [10.197, 6.608, 23.66], [4.95, 6.609, 23.682], [9.14, 3.108, 19.974], [5.296, 8.19, 19.707], [1.539, 8.379, 17.738], [1.775, 8.279, 15.555], [1.155, 3.08, 19.838], [10.349, 4.863, 19.491], [8.828, 3.108, 22.186], [10.433, 1.389, 19.56], [2.463, 1.359, 21.911], [10.239, 4.855, 21.708], [9.317, 1.037, 17.822], [2.466, 8.361, 21.913], [4.989, 4.862, 21.723], [1.478, 1.416, 17.824], [10.194, 10.113, 23.66], [7.71, 1.356, 21.908], [6.706, 10.288, 16.392], [7.67, 10.39, 18.482], [5.822, 4.382, 19.488], [8.838, 8.442, 15.242], [0.312, 9.332, 12.174], [3.497, 3.244, 14.566], [9.19, 8.457, 17.924], [0.897, 6.542, 11.994], [5.002, 5.288, 15.534], [1.333, 4.712, 17.906], [0.264, 7.11, 15.152], [6.132, 3.496, 16.233], [0.374, 9.815, 15.44], [1.132, 4.841, 15.303], [0.208, 1.173, 16.109], [4.418, 8.693, 12.735], [8.223, 3.129, 17.0], [4.982, 1.592, 15.742], [3.932, 1.381, 17.995]]}, "structure_after_r2SCAN": {"cell_angstrom": [10.5, 10.5, 29.0], "elements": "O O O O O Si Si O O O O O O O Si O O Si O O O Si Si Si Si O O Si O O O Si O Si O O O O O O O Si O O O Si O Si O O Si Si O O Si O Si O O Si Si O O O Si O Si O O Si O Si Hf Hf Hf Hf Hf O O O O Hf O O Hf O Hf Hf Hf O O O O Hf O Hf O O O O O O O O O O O O O O O Hf Hf O Hf O Hf O O O Hf O Hf O O O O Hf O Hf O Hf Hf Hf O O O O O O O O O Hf Sr Sr O O O O Sr O O O O Sr In In Sr Sr O", "tags": "11101111001111100001111010001011000001101101100001000001001011000110000121212121212221212211122211122221221121121221221211112211111121221221221111111111111111111", "positions_angstrom": [[4.787, 0.09, 11.68], [2.216, 8.009, 10.559], [2.027, 4.738, 10.101], [6.349, 4.383, 5.751], [7.006, 8.953, 9.325], [1.522, 8.026, 12.02], [1.42, 4.937, 11.597], [4.85, 7.2, 11.261], [3.03, 7.819, 6.104], [0.044, 4.913, 8.482], [10.368, 0.254, 9.957], [7.943, 3.093, 12.115], [8.422, 9.936, 11.561], [6.453, 5.118, 11.569], [3.593, 0.944, 11.029], [4.617, 9.996, 6.272], [5.6, 1.878, 5.758], [1.66, 4.864, 8.538], [2.139, 3.711, 7.506], [2.663, 8.408, 13.11], [7.502, 7.474, 11.433], [6.46, 3.517, 11.56], [2.476, 9.086, 9.394], [7.954, 4.515, 6.016], [6.237, 6.549, 10.88], [3.749, 8.804, 8.453], [10.024, 2.492, 7.437], [2.183, 3.877, 5.885], [6.369, 2.911, 10.057], [4.959, 3.397, 7.831], [3.306, 6.758, 15.683], [9.445, 2.94, 11.48], [3.728, 3.622, 5.455], [8.817, 10.15, 6.152], [9.662, 0.844, 5.42], [1.021, 2.878, 5.29], [1.15, 9.013, 8.45], [5.158, 3.116, 12.482], [6.43, 6.424, 9.263], [2.187, 6.271, 7.943], [10.563, 4.069, 11.845], [3.544, 3.111, 12.984], [5.723, 0.973, 8.23], [9.473, 8.357, 9.804], [2.575, -0.02, 10.21], [6.803, 7.678, 8.303], [1.872, 5.429, 5.476], [10.202, 9.527, 8.934], [5.679, 7.827, 7.134], [2.873, 1.831, 12.206], [5.149, 3.364, 6.203], [10.038, 2.383, 5.809], [9.385, 9.998, 7.653], [8.171, 4.303, 7.631], [5.798, 0.552, 6.648], [3.988, 2.043, 9.899], [9.48, 3.697, 8.379], [8.848, 3.365, 5.27], [9.991, 1.499, 12.092], [4.233, 8.568, 6.938], [8.062, 8.695, 10.556], [9.258, 3.056, 9.858], [7.244, 10.468, 6.268], [8.555, 5.945, 5.499], [9.135, 7.288, 6.218], [2.638, 4.442, 12.568], [5.284, 2.332, 9.005], [8.223, 7.359, 7.577], [0.26, 7.228, 6.396], [1.817, 6.752, 6.432], [8.934, 8.699, 5.417], [9.98, -0.006, 11.501], [1.618, 1.538, 22.771], [3.349, 6.625, 17.806], [4.213, 3.288, 21.686], [0.665, 8.557, 19.003], [9.461, 6.788, 21.662], [4.563, 3.098, 19.543], [3.096, 5.037, 21.39], [7.137, 6.766, 19.022], [8.341, 5.039, 21.378], [3.288, 3.317, 17.962], [5.584, 3.292, 23.159], [8.026, 10.282, 23.196], [6.878, 1.536, 22.782], [9.68, 10.379, 19.526], [4.214, 6.79, 21.683], [8.558, 7.089, 17.674], [9.459, 10.288, 21.662], [2.77, 3.286, 23.207], [1.711, 10.358, 19.103], [1.721, 6.79, 19.089], [4.419, 6.912, 19.563], [6.878, 5.038, 22.779], [10.828, 3.288, 23.138], [1.622, 5.036, 22.772], [4.019, 9.885, 15.727], [7.298, 1.884, 18.096], [10.596, 3.177, 14.967], [5.623, 1.544, 21.2], [5.623, 8.538, 21.199], [8.027, 6.788, 23.193], [2.768, 6.788, 23.199], [4.402, 10.188, 19.357], [8.342, 8.537, 21.375], [10.87, 1.541, 21.181], [6.944, 10.269, 19.53], [7.482, 7.152, 15.887], [10.871, 8.542, 21.183], [9.606, 5.358, 17.442], [4.509, 4.919, 17.489], [6.88, 8.536, 22.777], [6.082, 8.814, 15.907], [8.026, 3.289, 23.195], [1.622, 8.539, 22.77], [4.844, 8.172, 17.448], [4.211, 10.291, 21.682], [5.582, 10.291, 23.154], [5.787, 8.124, 14.068], [2.767, 10.289, 23.203], [3.247, 10.371, 17.659], [9.768, 6.9, 19.503], [5.713, 1.327, 19.151], [7.274, 8.844, 17.673], [10.829, 6.789, 23.137], [5.582, 6.79, 23.159], [9.748, 3.307, 19.455], [5.92, 8.36, 19.178], [2.157, 8.583, 17.347], [2.235, 8.455, 15.242], [1.794, 3.254, 19.313], [10.969, 5.049, 18.983], [9.459, 3.289, 21.663], [11.043, 1.608, 19.042], [3.095, 1.54, 21.388], [10.87, 5.036, 21.185], [9.922, 1.257, 17.306], [3.097, 8.542, 21.389], [5.621, 5.043, 21.2], [2.079, 1.631, 17.29], [10.826, 10.294, 23.136], [8.342, 1.538, 21.384], [7.323, 10.382, 15.731], [8.322, 10.56, 17.993], [6.455, 4.591, 19.019], [9.347, 8.813, 14.758], [0.356, 9.238, 12.154], [3.546, 3.107, 14.57], [9.805, 8.696, 17.448], [1.031, 6.455, 12.093], [5.543, 5.556, 15.069], [1.95, 4.89, 17.442], [0.674, 7.371, 14.836], [6.684, 3.682, 15.518], [0.966, 10.072, 15.032], [1.462, 5.096, 15.024], [0.814, 1.468, 15.578], [4.68, 8.755, 12.541], [8.715, 3.323, 16.469], [5.592, 1.73, 15.21], [4.55, 1.56, 17.471]]}, "run_times": ["melt and quench of 2 cells with the learned potential PET-MAD, 64 runs (161 atoms): 3,834 to 8,552 s each on 4 vCPUs (AMD EPYC).", "r²SCAN relaxation, 128 runs (161 atoms): 103 to 1,333 s each on 16 vCPUs (AMD EPYC, Intel Xeon).", "HSE06 single point, 4 runs (161 atoms): 414 to 574 s each on 16 vCPUs (AMD EPYC)."]}